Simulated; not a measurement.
{"formula": "NaIn2CrCl6", "space_group": "P2_1/c", "property": "Bader charges", "method": {"name": "r²SCAN+U+rVV10 (U = 1 eV on Cr), with Bader's analysis of the density", "program": "our DFT code", "known_error": "In our tests on over 100 crystals, our DFT code's and VASP's mean charges of an element differed by 0.01 e in the median, and by about 0.3 e at most, in perchlorates, where our DFT code's match a calculation with all the electrons."}, "notes": ["A Bader charge is not an oxidation state: in a salt it's usually smaller, and in an alloy it also counts how the atoms share the space.", "Our own script averages the atoms' charges, and gives any maximum of the density on a bond between two like atoms of a non-metal or metalloid to those atoms.", "The remaining notes are on the crystal's structure and ground state.", "In our tests on five chlorides and bromides, the gap in r²SCAN with a U was up to 1.5 eV too narrow.", "r²SCAN+U+rVV10 can choose the wrong magnetic order, or give one to a crystal that really has none."], "values": {"mean_charges_e": {"Na": 0.88, "In": 0.83, "Cr": 1.68, "Cl": -0.7}, "mean_basin_volumes_Å3": {"Na": 8.6, "In": 29.4, "Cr": 9.0, "Cl": 28.5}}, "structure": {"cell": {"a": 7.025, "b": 7.006, "c": 12.184, "beta": 124.39}, "sites": [["Na", "2a", 0, 0, 0], ["In", "4e", 0.2498, 0.0398, 0.7517], ["Cr", "2d", 0.5, 0, 0.5], ["Cl", "4e", 0.2031, 0.1923, 0.4746], ["Cl", "4e", 0.2926, 0.7244, 0.4818], ["Cl", "4e", 0.3173, -0.0016, 0.2676]], "relaxed_in": "r²SCAN+U+rVV10 (U = 1 eV on Cr)", "starting_structure": "a calculated one from the Alexandria database"}, "ground_state": {"method": "r²SCAN+U+rVV10", "program": "our DFT code", "energy_above_hull_meV_per_atom": 28, "magnetic_order": "antiferromagnetic"}, "notes_on_the_results": {"notes": ["The remaining notes are on the crystal's structure and ground state.", "The spins lie 7.0 Å or more apart and hardly couple, so they would be paramagnetic at all but the lowest temperatures."]}, "run_times": {"this_property": ["Our DFT code, r²SCAN+U+rVV10 single point with Bader charges (20 atoms, 90 k-points, spin-polarised): 46 s on 16 vCPUs (AMD EPYC)."]}}